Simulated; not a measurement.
{"formula": "SrCa3Se4", "space_group": "Cmmm", "property": "phonon spectrum", "method": {"name": "harmonic phonons by finite displacements in r²SCAN+rVV10", "program": "The DFT code for the forces and phonopy 4.13 for the interpolation, with our own scripts for the force constants and sums", "known_error": "In our tests of r²SCAN on insulators without moments, the highest optical frequency at Γ, without any longitudinal shift, was typically 1.3% from the measured one (91 crystals) and the entropy at 298 K 1.2% (62), with nine in ten within about 6 and 4%, but one soft polar mode was 30% too low."}, "notes": ["The force constants are from frozen waves at 6 distinct wavevectors, on a superlattice that is at least 8 Å across.", "The LO–TO splitting is from Born charges and ε∞ found by perturbation theory with r²SCAN.", "The optical frequencies at Γ are without the shift of the longitudinal modes.", "On a superlattice under 10 Å across the displacements may be off by 5% or more, since it has few of the long waves on which they rest.", "The sums over the modes are given whether or not the crystal survives to each temperature, and leave out anharmonicity and thermal expansion.", "An instability between the calculated wavevectors could be missed, as could a weak one to a uniform strain.", "The Debye temperature is that of a Debye spectrum with the same mean frequency, and can lie far from the usual one, which rests on the sound waves.", "The dispersion's lines are in the reciprocal axes of the conventional cell, and run from Γ up to the wave that doubles the primitive cell. A point with * is interpolated, which is least sure for the lowest branches, and can make a real mode imaginary. At ζ = 0 the longitudinal modes have their shift for that direction. On a superlattice under 10 Å across, a low mode with * can be off by half or more, as one was in our test of HfVGe.", "Wavevectors q are in the reciprocal axes of the conventional cell. After ≡ comes the shortest equivalent one.", "The remaining notes are on the crystal's structure and ground state.", "The gap in r²SCAN+rVV10 is typically 20 to 30% too narrow, by our tests."], "values": {"has_imaginary_modes": false, "highest_frequency_cm-1": 262, "optical_frequencies_at_gamma_cm-1": [80, 80, 110, 112, 117, 132, 133, 134, 141, 142, 145, 153, 166, 169, 170, 172, 179, 188, 191, 240, 243], "highest_longitudinal_frequency_at_gamma_cm-1": 262, "frequencies_at_zone_boundary_cm-1": {"q = (1, 0, 0) ≡ (0, 1, 0)": [57, 57, 64, 64, 85, 95, 111, 124, 129, 134, 138, 140, 147, 153, 167, 171, 171, 172, 175, 188, 210, 212, 217, 221], "q = (1/2, 1/2, 0)": [71, 71, 76, 77, 91, 100, 103, 108, 112, 120, 123, 135, 154, 159, 161, 161, 168, 170, 182, 185, 194, 217, 236, 260], "q = (1, 0, 1/2)": [76, 79, 81, 84, 110, 112, 118, 120, 132, 134, 138, 141, 144, 145, 153, 166, 172, 175, 176, 186, 187, 195, 239, 243], "q = (0, 0, 1/2)": [84, 95, 97, 101, 111, 112, 112, 126, 129, 140, 141, 146, 147, 153, 154, 174, 175, 176, 178, 178, 194, 197, 216, 221], "q = (1/2, 1/2, 1/2)": [88, 94, 97, 104, 105, 115, 122, 122, 123, 126, 135, 136, 158, 160, 163, 168, 169, 173, 177, 188, 190, 198, 216, 219]}, "dispersion_cm-1": {"(ζ, 0, 0)": {"ζ = 0": [0, 0, 0, 80, 80, 110, 112, 117, 132, 133, 134, 141, 142, 145, 153, 166, 170, 172, 178, 188, 191, 227, 243, 262], "ζ = 1/4*": [24, 35, 47, 85, 94, 103, 108, 113, 116, 125, 141, 146, 148, 148, 152, 162, 168, 175, 182, 187, 191, 227, 241, 260], "ζ = 1/2*": [48, 66, 85, 86, 88, 98, 102, 104, 113, 126, 132, 145, 147, 154, 160, 161, 162, 177, 185, 189, 189, 226, 232, 253], "ζ = 3/4*": [66, 70, 71, 73, 77, 96, 104, 117, 123, 126, 140, 146, 148, 153, 156, 165, 168, 176, 184, 187, 198, 218, 220, 238], "ζ = 1": [57, 57, 64, 64, 85, 95, 111, 124, 129, 134, 138, 140, 147, 153, 167, 171, 171, 172, 175, 188, 210, 212, 217, 221]}, "(0, ζ, 0)": {"ζ = 0": [0, 0, 0, 80, 80, 110, 112, 118, 132, 133, 134, 141, 142, 145, 153, 166, 169, 170, 179, 188, 189, 235, 240, 260], "ζ = 1/4*": [18, 18, 37, 79, 79, 108, 112, 116, 131, 132, 133, 143, 146, 149, 152, 165, 169, 170, 179, 188, 188, 234, 237, 257], "ζ = 1/2*": [34, 34, 72, 76, 76, 103, 104, 112, 130, 134, 143, 144, 146, 152, 154, 165, 170, 170, 178, 186, 188, 228, 230, 247], "ζ = 3/4*": [48, 48, 70, 70, 89, 97, 105, 111, 129, 134, 142, 147, 149, 154, 161, 167, 171, 171, 177, 188, 194, 221, 221, 232], "ζ = 1": [57, 57, 64, 64, 85, 95, 111, 124, 129, 134, 138, 140, 147, 153, 167, 171, 171, 172, 175, 188, 210, 212, 217, 221]}, "(0, 0, ζ)": {"ζ = 0": [0, 0, 0, 80, 81, 110, 112, 117, 132, 134, 135, 141, 142, 145, 153, 166, 169, 172, 179, 181, 191, 240, 243, 255], "ζ = 1/8*": [27, 34, 49, 85, 94, 109, 111, 116, 124, 124, 143, 144, 146, 149, 155, 166, 167, 172, 176, 185, 190, 234, 236, 252], "ζ = 1/4*": [52, 67, 91, 95, 108, 109, 111, 115, 117, 126, 139, 147, 148, 157, 161, 165, 169, 171, 173, 188, 193, 219, 219, 245], "ζ = 3/8*": [72, 94, 100, 102, 104, 111, 113, 122, 126, 130, 146, 147, 149, 152, 154, 172, 174, 174, 174, 183, 202, 202, 204, 233], "ζ = 1/2": [84, 95, 97, 101, 111, 112, 112, 126, 129, 140, 141, 146, 147, 153, 154, 174, 175, 176, 178, 178, 194, 197, 216, 221]}}, "density_of_states": {"bin_width_cm-1": 20, "percent_of_modes": [0, 1, 2, 5, 12, 14, 13, 15, 16, 11, 4, 5, 2, 0]}, "mean_frequency_cm-1": 145, "mean_frequency_by_element_cm-1": {"Sr": 128, "Ca": 173, "Se": 128}, "debye_temperature_of_the_mean_frequency_K": 278, "widest_gap_cm-1": 0, "zero_point_energy_meV_per_atom": 27.0, "vibrational_free_energy_meV_per_atom": {"50 K": 26, "100 K": 22, "200 K": 2, "298 K": -30, "600 K": -172, "1000 K": -420}, "vibrational_entropy_J_per_K_mol_atoms": {"50 K": 3.4, "100 K": 12.4, "200 K": 26.6, "298 K": 35.9, "600 K": 52.9, "1000 K": 65.6}, "isochoric_heat_capacity_J_per_K_mol_atoms": {"50 K": 8.1, "100 K": 17.4, "200 K": 22.6, "298 K": 23.9, "600 K": 24.7, "1000 K": 24.8}, "isochoric_specific_heat_at_298_K_J_per_g_K": 0.364, "mean_on_site_force_constant_N_per_m": {"Sr": 95, "Ca": 75, "Se": 84}, "rms_displacement_along_one_axis_at_298_K_Å": {"Sr": 0.09, "Ca": 0.096, "Se": 0.091}, "rms_displacement_along_one_axis_at_0_K_Å": {"Sr": 0.042, "Ca": 0.052, "Se": 0.043}, "rms_displacement_by_axis_at_298_K_Å": {"Sr": {"a": 0.091, "b": 0.091, "c": 0.088}, "Ca": {"a": 0.096, "b": 0.097, "c": 0.096}, "Se": {"a": 0.091, "b": 0.091, "c": 0.091}}}, "structure": {"cell": {"a": 8.481, "b": 11.99, "c": 4.239}, "sites": [["Sr", "2a", 0, 0, 0], ["Ca", "2b", 0.5, 0, 0], ["Ca", "4f", 0.25, 0.25, 0.5], ["Se", "4h", 0.2589, 0, 0.5], ["Se", "4i", 0, 0.2544, 0]], "relaxed_in": "r²SCAN+rVV10", "starting_structure": "a calculated one from the Alexandria database"}, "ground_state": {"method": "r²SCAN+rVV10", "program": "dft", "energy_above_hull_meV_per_atom": 12, "magnetic_order": "none"}, "notes_on_the_results": {"notes": ["The zone's boundary is listed only where a wave doubles the cell. The softest mode there has 53% of its kinetic energy on Se, 35% on Sr and 12% on Ca, and moves the atoms mostly along c.", "The spectrum has no gap wider than 6 cm⁻¹."]}, "run_times": {"this_property": ["r²SCAN+rVV10 single point (8 atoms, 128 k-points): 16 s on 4 vCPUs (AMD EPYC).", "r²SCAN+rVV10 single point, 40 runs: from 7 s (8 atoms, 128 k-points) to 39 s (16 atoms, 64 k-points) on 16 vCPUs (AMD EPYC), summing to 11 min.", "r²SCAN DFPT permittivity and Born charges with their ground state (8 atoms, 80 k-points, further k-points of its own for the field's response): 15 s on 16 vCPUs (AMD EPYC).", "phonopy, phonon spectrum and thermal properties from given force constants (8 atoms): 2 s on 4 vCPUs (AMD EPYC).", "phonopy, phonon density of states from given force constants (8 atoms): 2 s on 4 vCPUs (AMD EPYC).", "phonopy, phonon dispersion from given force constants (8 atoms): 2 s on 4 vCPUs (AMD EPYC).", "Together these used 3.1 vCPU-hours."]}}